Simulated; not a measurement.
{"material": "amorphous SiO₂/largely crystalline HfO₂ with an oxide layer of 75% Lu and 25% Rb", "family": "dipole layers between amorphous silica and largely crystalline hafnia", "design": {"dopant": "Rb", "codopant": "Lu", "share": 75}, "added_cations_1e14_per_cm2": {"Lu": 5.44, "Rb": 1.81}, "method": "Learned potentials made this structure. NEP89 quenched the two films, and PET-MAD relaxed them, and then, with every mass set to 25 u, melted the middle of the stack at 5000 K, held it at 3200 K for 4.5 ps, cooled it to 1400 K in 9 ps and then to 100 K, and relaxed it. r²SCAN at 500 eV (PAW, Γ point, dipole correction) then relaxed it for up to 12 steps, towards 0.12 eV/Å. Atoms tagged 0 stayed where the potentials put them, and those tagged 2 moved as one body. The undoped stacks' and crystalline oxides' values were calculated beforehand in the DFT code, with the same PAW files. A threshold shift is the vacuum step of a blank, which is the same stack with a layer of HfO₂, less this stack's.", "check_against_measurements": "This method missed its check: for six elements, differences between mean shifts were 0.32 V off, where 0.25 was allowed and predicting no change gives 0.44. That supports a large change's direction, and not its size. The other quantities are unchecked. No measured shift was compared for Lu. No measured shift was compared for Rb.", "limits": "There is no silicon channel, gate metal or fixed charge, and the layer was put at the interface by hand. The potentials have no explicit long-range electrostatics. PET-MAD's energies favour large dipoles more than r²SCAN's do, so it probably exaggerates differences between layers. The slab's free faces can set its gap. The melt's height is fixed by an assumed volume for each oxide, which the added thickness mostly repeats.", "note": "This is one small glass. Its step scatters from glass to glass by 0.6 to 1.2 V, depending on the layer, so only the mean of many is a prediction. A state's shares are as the DFT code divides it among the atoms, and another division would give other shares.", "zero_of_the_shifts": "The blank only adds HfO₂ to HfO₂, which should shift nothing, yet its vacuum step lies 0.26 ± 0.05 V from that of the stack with no layer, for an unknown cause. So the zero of these shifts is unsure by about that much, and those from the blank were mostly more negative than the measured ones.", "threshold_shift_of_all_cells_V": {"mean": -0.663, "standard_error": 0.092, "cells": 127, "mean_from_the_stack_with_no_layer": -0.401}, "r2SCAN": {"vacuum_step_hafnia_less_silica_eV": -1.313, "slab_gap_eV": 4.359, "highest_filled_state_shares": {"O": 0.95, "Si": 0.0, "Hf": 0.04, "Lu": 0.01, "Rb": 0.0}, "lowest_empty_state_shares": {"O": 0.43, "Si": 0.0, "Hf": 0.54, "Lu": 0.02, "Rb": 0.01}, "threshold_shift_V": -0.115, "largest_force_left_eV_per_angstrom": 0.063, "dopants": {"Lu": {"effective_coordination_number": 5.13, "oxygen_bond_angstrom": 2.192, "share_of_its_oxygens_on_Si": 0.4, "share_of_its_oxygens_on_Hf": 0.68}, "Rb": {"effective_coordination_number": 5.46, "oxygen_bond_angstrom": 2.849, "share_of_its_oxygens_on_Si": 0.6, "share_of_its_oxygens_on_Hf": 0.5}}, "Si_O_Si_bridges": 43, "oxygens_on_one_Si": 10, "O_O_bonds": 0}, "structure_from_the_learned_potentials": {"cell_angstrom": [10.5, 10.5, 29.0], "elements": "O Si Si Si O O O Si O O O Si Si O Si O Si Si Si O Si O O Si O O O Si Si O O O O O Si O O Si O O Si O O O O Si O O Si O O O O Si O Si O O O Si Si O O Si O O O O O O O O O O O O O O O Hf O O O Hf O O O Hf O O Hf O Hf O O O O Hf O O O Hf O O Hf O O Hf Hf Hf O O O Hf O Hf O O O O O Hf Hf Hf Hf O O O Hf Hf O O Hf O O O Hf Hf Hf O Hf O O O O Lu Lu Rb O O Lu Lu Lu O Lu O O O O Rb O O", "tags": "001111000001101110010001101001100011101001111100110101001111100011011110122121111112121212212111211222211221211221212212121221111222122211212221111111111111111111", "positions_angstrom": [[3.377, 3.662, 5.906], [4.443, 4.417, 6.89], [7.244, 6.686, 8.982], [4.668, 3.616, 15.483], [5.858, 8.605, 12.262], [1.416, 5.92, 13.291], [4.053, 10.207, 8.355], [3.452, 9.07, 7.352], [10.32, 10.194, 5.72], [0.429, 7.787, 7.003], [9.6, 4.135, 7.218], [4.33, 9.196, 12.458], [4.41, 0.178, 9.841], [0.727, 4.237, 5.262], [7.361, 5.643, 11.916], [3.366, 1.376, 9.955], [2.649, 6.824, 13.714], [1.226, 7.245, 8.351], [0.24, 4.218, 8.336], [4.216, 3.588, 13.814], [5.361, 7.169, 6.834], [0.87, 9.965, 8.175], [9.397, 2.346, 5.229], [9.398, 8.621, 9.998], [0.71, 1.362, 10.009], [4.699, 8.564, 6.448], [7.927, 2.53, 10.662], [9.644, 3.925, 5.631], [10.428, 0.563, 8.85], [2.486, 7.387, 15.25], [4.12, 6.088, 13.631], [4.219, 6.012, 6.767], [7.773, 5.666, 7.862], [6.551, 6.678, 5.842], [2.057, 1.897, 10.754], [5.312, 3.026, 10.622], [10.04, 3.832, 9.722], [0.819, 9.331, 6.674], [3.32, 2.903, 16.067], [2.749, 7.837, 8.19], [1.814, 3.294, 6.109], [8.357, 7.808, 9.11], [2.097, 1.447, 12.281], [6.473, 1.458, 12.585], [6.242, 4.796, 12.708], [4.623, 4.837, 12.749], [6.019, 4.172, 6.497], [0.948, 5.666, 8.448], [6.441, 1.909, 11.052], [5.952, 0.642, 10.085], [9.992, 1.498, 7.596], [8.713, 8.735, 11.503], [1.41, 1.772, 5.698], [3.982, 3.814, 10.071], [2.364, 9.515, 6.224], [7.235, 5.285, 6.352], [3.092, 8.229, 12.937], [2.407, 3.466, 10.448], [0.361, 7.906, 9.694], [9.235, 3.43, 11.077], [7.477, 8.505, 12.584], [4.112, 3.984, 8.415], [5.928, 7.349, 8.362], [10.37, 1.303, 6.015], [6.887, 6.053, 10.424], [10.178, 2.923, 12.251], [1.483, 3.366, 7.707], [9.287, 10.192, 9.569], [3.942, 9.615, 10.96], [8.748, 4.85, 11.791], [4.08, 5.029, 11.229], [8.346, 4.826, 5.236], [2.957, 8.751, 17.663], [3.481, 5.261, 21.954], [10.48, 0.01, 21.951], [8.801, 1.396, 19.952], [6.98, 7.788, 21.763], [0.89, 2.594, 14.805], [1.13, 4.928, 16.033], [3.419, 2.466, 19.63], [3.54, 1.007, 18.273], [6.997, 1.485, 18.067], [8.31, 1.165, 15.735], [10.481, 3.787, 23.339], [5.27, 6.593, 20.083], [8.729, 2.493, 23.711], [8.792, 3.928, 19.996], [1.73, 1.123, 22.233], [5.027, 4.962, 16.284], [5.229, 7.745, 23.719], [3.481, 3.785, 23.336], [7.073, 6.567, 18.172], [5.232, 1.122, 22.233], [1.702, 6.7, 20.118], [9.767, 3.615, 17.656], [7.693, 9.38, 13.897], [3.479, 2.534, 21.75], [7.941, 3.001, 16.281], [5.346, 1.372, 20.092], [1.734, 4.933, 23.77], [3.48, 0.007, 21.948], [8.73, 6.379, 22.25], [1.73, 2.493, 23.704], [8.725, 4.269, 15.062], [1.243, 3.136, 16.714], [8.731, 10.19, 23.767], [10.481, 5.263, 21.958], [7.02, 8.065, 19.615], [10.479, 9.042, 23.346], [1.738, 10.389, 18.208], [7.149, 4.086, 17.964], [5.23, 2.492, 23.705], [10.473, 2.538, 21.752], [8.778, 5.345, 18.57], [5.231, 4.932, 23.769], [0.009, 8.0, 19.643], [10.471, 7.79, 21.764], [8.728, 7.746, 23.725], [10.321, 6.566, 18.093], [6.979, 2.536, 21.751], [2.114, 0.267, 15.86], [8.73, 1.126, 22.236], [6.993, 2.726, 19.637], [5.232, 6.374, 22.247], [6.982, 3.785, 23.338], [3.556, 6.303, 18.174], [5.034, 3.778, 19.4], [0.08, 9.228, 17.912], [3.4, 7.827, 19.621], [3.48, 9.041, 23.342], [6.982, 5.261, 21.955], [1.732, 10.188, 23.764], [10.441, 2.626, 19.564], [5.229, 10.188, 23.765], [1.728, 7.746, 23.717], [8.732, 4.934, 23.771], [5.338, 5.409, 18.301], [5.47, 0.092, 18.211], [6.98, 9.04, 23.345], [1.782, 9.206, 19.862], [1.73, 6.376, 22.247], [6.981, 0.008, 21.951], [3.478, 7.786, 21.762], [8.729, 6.627, 20.149], [6.009, 2.672, 15.499], [0.017, 4.353, 13.858], [1.751, 6.594, 17.084], [7.018, 7.028, 15.486], [4.312, 10.308, 13.688], [8.781, 9.121, 19.829], [8.83, 0.026, 18.124], [2.714, 1.644, 14.241], [3.471, 9.29, 15.607], [5.248, 10.282, 16.231], [6.504, 0.58, 14.539], [5.118, 9.092, 19.56], [1.883, 3.508, 18.73], [0.293, 1.39, 17.905], [7.668, 6.907, 12.875], [10.0, 0.425, 13.306], [7.075, 9.311, 17.973], [1.652, 1.389, 20.128]]}, "structure_after_r2SCAN": {"cell_angstrom": [10.5, 10.5, 29.0], "elements": "O Si Si Si O O O Si O O O Si Si O Si O Si Si Si O Si O O Si O O O Si Si O O O O O Si O O Si O O Si O O O O Si O O Si O O O O Si O Si O O O Si Si O O Si O O O O O O O O O O O O O O O Hf O O O Hf O O O Hf O O Hf O Hf O O O O Hf O O O Hf O O Hf O O Hf Hf Hf O O O Hf O Hf O O O O O Hf Hf Hf Hf O O O Hf Hf O O Hf O O O Hf Hf Hf O Hf O O O O Lu Lu Rb O O Lu Lu Lu O Lu O O O O Rb O O", "tags": "001111000001101110010001101001100011101001111100110101001111100011011110122121111112121212212111211222211221211221212212121221111222122211212221111111111111111111", "positions_angstrom": [[3.377, 3.662, 5.906], [4.443, 4.417, 6.89], [7.295, 6.748, 8.936], [4.953, 3.579, 15.278], [6.012, 8.593, 12.098], [1.601, 5.938, 13.038], [4.053, 10.207, 8.355], [3.452, 9.07, 7.352], [10.32, 10.194, 5.72], [0.429, 7.787, 7.003], [9.6, 4.135, 7.218], [4.514, 9.222, 12.323], [4.489, 0.273, 9.761], [0.727, 4.237, 5.262], [7.535, 5.65, 11.88], [3.464, 1.502, 9.83], [2.821, 6.808, 13.542], [1.226, 7.245, 8.351], [0.24, 4.218, 8.336], [4.413, 3.559, 13.639], [5.361, 7.169, 6.834], [0.87, 9.965, 8.175], [9.397, 2.346, 5.229], [9.43, 8.622, 9.912], [0.786, 1.363, 9.949], [4.699, 8.564, 6.448], [7.982, 2.587, 10.562], [9.644, 3.925, 5.631], [10.428, 0.563, 8.85], [2.603, 7.348, 15.07], [4.29, 6.074, 13.517], [4.219, 6.012, 6.767], [7.773, 5.666, 7.862], [6.551, 6.678, 5.842], [2.128, 1.901, 10.68], [5.361, 3.05, 10.635], [10.106, 3.803, 9.718], [0.819, 9.331, 6.674], [3.634, 2.851, 15.902], [2.749, 7.837, 8.19], [1.814, 3.294, 6.109], [8.386, 7.909, 8.938], [2.258, 1.326, 12.156], [6.601, 1.428, 12.455], [6.397, 4.768, 12.586], [4.786, 4.838, 12.608], [6.019, 4.172, 6.497], [0.948, 5.666, 8.448], [6.526, 1.941, 10.954], [6.036, 0.723, 9.935], [9.992, 1.498, 7.596], [8.816, 8.629, 11.418], [1.41, 1.772, 5.698], [4.02, 3.806, 10.054], [2.364, 9.515, 6.224], [7.235, 5.285, 6.352], [3.303, 8.249, 12.847], [2.451, 3.495, 10.516], [0.384, 7.902, 9.675], [9.307, 3.399, 11.058], [7.604, 8.465, 12.495], [4.112, 3.984, 8.415], [5.928, 7.349, 8.362], [10.37, 1.303, 6.015], [7.076, 6.145, 10.413], [10.25, 2.812, 12.188], [1.483, 3.366, 7.707], [9.302, 10.219, 9.6], [4.048, 9.715, 10.886], [8.913, 4.846, 11.768], [4.19, 5.088, 11.118], [8.346, 4.826, 5.236], [3.315, 8.683, 17.427], [3.844, 5.186, 21.661], [10.843, -0.065, 21.658], [9.15, 1.333, 19.657], [7.343, 7.713, 21.471], [1.187, 2.522, 14.582], [1.412, 4.84, 15.781], [3.757, 2.402, 19.345], [3.892, 0.934, 18.015], [7.321, 1.421, 17.785], [8.621, 1.12, 15.507], [10.844, 3.712, 23.046], [5.628, 6.517, 19.814], [9.092, 2.418, 23.418], [9.141, 3.874, 19.745], [2.094, 1.048, 21.94], [5.348, 4.932, 16.036], [5.593, 7.67, 23.426], [3.844, 3.71, 23.043], [7.422, 6.494, 17.929], [5.596, 1.048, 21.94], [2.05, 6.612, 19.787], [10.076, 3.534, 17.4], [7.864, 9.371, 13.769], [3.842, 2.459, 21.457], [8.246, 2.958, 16.057], [5.702, 1.296, 19.812], [2.098, 4.858, 23.477], [3.844, -0.068, 21.655], [9.094, 6.304, 21.958], [2.093, 2.418, 23.411], [8.995, 4.26, 14.869], [1.541, 3.038, 16.48], [9.094, 10.115, 23.474], [10.845, 5.188, 21.665], [7.38, 8.0, 19.345], [10.843, 8.968, 23.053], [2.08, 10.328, 17.95], [7.477, 4.019, 17.727], [5.594, 2.417, 23.412], [10.836, 2.463, 21.459], [9.113, 5.279, 18.306], [5.594, 4.857, 23.476], [0.349, 7.946, 19.361], [10.835, 7.715, 21.472], [9.091, 7.672, 23.433], [10.622, 6.516, 17.816], [7.342, 2.461, 21.458], [2.421, 0.216, 15.68], [9.093, 1.051, 21.943], [7.334, 2.648, 19.365], [5.596, 6.3, 21.954], [7.345, 3.71, 23.046], [3.933, 6.244, 17.906], [5.368, 3.702, 19.134], [0.427, 9.174, 17.635], [3.752, 7.765, 19.338], [3.844, 8.966, 23.05], [7.346, 5.186, 21.663], [2.095, 10.113, 23.471], [10.776, 2.576, 19.301], [5.593, 10.113, 23.472], [2.091, 7.672, 23.425], [9.096, 4.859, 23.478], [5.687, 5.337, 18.059], [5.81, 0.01, 17.962], [7.344, 8.966, 23.052], [2.12, 9.132, 19.601], [2.094, 6.301, 21.954], [7.345, -0.067, 21.658], [3.842, 7.711, 21.469], [9.09, 6.566, 19.874], [6.288, 2.632, 15.286], [0.285, 4.307, 13.702], [2.059, 6.448, 16.902], [7.185, 7.234, 15.426], [4.545, 10.331, 13.537], [9.13, 9.065, 19.549], [9.178, -0.024, 17.825], [3.025, 1.588, 14.05], [3.724, 9.198, 15.369], [5.541, 10.148, 16.003], [6.74, 0.578, 14.389], [5.481, 9.015, 19.303], [2.205, 3.463, 18.477], [0.636, 1.335, 17.633], [7.784, 6.89, 12.88], [10.304, 0.261, 13.233], [7.425, 9.24, 17.695], [2.002, 1.319, 19.837]]}, "run_times": ["melt and quench of 2 cells with the learned potential PET-MAD, 64 runs (162 atoms): 2,003 to 5,338 s each on 4 vCPUs (AMD EPYC, Intel Xeon).", "r²SCAN relaxation, 128 runs (162 atoms): 145 to 901 s each on 16 vCPUs (AMD EPYC, Intel Xeon).", "HSE06 single point, 4 runs (162 atoms): 586 to 920 s each on 16 vCPUs (AMD EPYC, Intel Xeon)."]}